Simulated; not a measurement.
{"formula": "Hf2CuAl", "space_group": "Amm2", "property": "relaxed structure and formation energy", "method": {"name": "r²SCAN", "program": "dft", "known_error": "On alloys and other crystals with few anions or none in our tests, it missed measured formation enthalpies by 0.05 eV per atom and volumes by 1.5% on average. Its competing phases and elements may have used any of our builds. Put on one zero, their energies agreed within 0.13 meV per atom in nine of ten, but about one magnetic run in fifty ended in another state."}, "notes": ["A learned potential took the relaxation's first steps, and DFT finished it. No distortion of lower symmetry was looked for, except any that an order of spins or orbitals brings, so the crystal may be unstable against one.", "The values with spin–orbit coupling rest on a further run, with no atom moved. All the others leave it out.", "The hull is built from a list of measured and predicted phases of these elements, in the same method. Most of those were relaxed by a learned potential and then loosely by DFT, which in a few left the potential's cell as it was.", "In our tests the cohesive energies of 22 transition metals missed by 0.4 eV per atom on average, and a compound carries its elements' errors in proportion.", "The states at the Fermi level are averaged over about 0.1 eV.", "A label such as Hf1 counts that element's sites, in the structure's order.", "The formation energy is relative to hcp Hf, fcc Cu and fcc Al.", "Our list of phases has no other structure of this formula, so none was compared."], "values": {"formation_energy_eV_per_atom": -0.271, "energy_above_hull_meV_per_atom": 79, "cohesive_energy_eV_per_atom": 5.32, "band_gap_eV": 0.0, "states_at_fermi_level_per_eV_per_atom": 0.86, "unenhanced_sommerfeld_coefficient_mJ_per_K2_per_mol_of_atoms": 2.02, "density_g_per_cm3": 10.33, "volume_Å3_per_atom": 17.98, "magnetic_order": "none", "formation_energy_with_spin_orbit_eV_per_atom": -0.273, "band_gap_with_spin_orbit_eV": 0.0, "states_at_fermi_level_with_spin_orbit_per_eV_per_atom": 0.85, "dimensions_of_bonding": 3, "is_polar": true, "nearest_neighbours_Å": {"Cu–Al": 2.5, "Hf–Cu": 2.81, "Hf–Al": 2.83}, "neighbours": {"Hf1": "4 Al at 2.83 Å, 3 Cu (1 at 2.84 and 2 at 2.98 Å) and 6 Hf (4 at 3.21 and 2 at 3.29 Å)", "Hf2": "4 Cu at 2.81 Å, 3 Al (1 at 2.91 and 2 at 2.93 Å) and 6 Hf (4 at 3.21 and 2 at 3.29 Å)", "Cu": "2 Al at 2.50 Å (110° apart) and 7 Hf (4 at 2.81, 1 at 2.84 and 2 at 2.98 Å)", "Al": "2 Cu at 2.50 Å (110° apart) and 7 Hf (4 at 2.83, 1 at 2.91 and 2 at 2.93 Å)"}, "shortest_distances_of_other_pairs_Å": {"Cu–Cu": 3.29, "Al–Al": 3.29}, "lowest_mixture_of_other_formulas": [{"formula": "HfCuAl", "space_group": "P-62m", "share_of_atoms": 0.429, "formation_energy_eV_per_atom": -0.441, "structure_is_from": "Alexandria"}, {"formula": "Hf2Cu", "space_group": "I4/mmm", "share_of_atoms": 0.321, "formation_energy_eV_per_atom": -0.153, "structure_is_from": "the Materials Project"}, {"formula": "Hf4Al3", "space_group": "P6/mmm", "share_of_atoms": 0.25, "formation_energy_eV_per_atom": -0.446, "structure_is_from": "the Materials Project"}], "energy_above_that_mixture_meV_per_atom": 79}, "structure": {"cell": {"a": 4.101, "b": 3.293, "c": 10.653}, "sites": [["Hf", "2a", 0, 0, 0], ["Hf", "2b", 0.5, 0, 0.3266], ["Cu", "2a", 0, 0, 0.7337], ["Al", "2b", 0.5, 0, 0.5994]], "relaxed_in": "r²SCAN", "before_relaxation": {"source": "a calculated one from the Alexandria database", "space_group": "Amm2", "cell": {"a": 4.142, "b": 3.283, "c": 10.733}, "sites": [["Hf", "2a", 0, 0, 0], ["Hf", "2b", 0.5, 0, 0.33], ["Cu", "2a", 0, 0, 0.7356], ["Al", "2b", 0.5, 0, 0.6009]]}}, "notes_on_the_results": {"notes": ["No lower state came from starting with parallel or opposed spins."]}, "run_times": {"relaxation_and_ground_state": ["The learned potential PET-MAD, first guess at the structure, which DFT may not use (4 atoms): 13 s on 4 vCPUs (AMD EPYC).", "r²SCAN single point, 15 runs: from 12 s (4 atoms, 480 k-points, light settings) to 42 s (8 atoms, 240 k-points, spin-polarised, light settings) on 4 vCPUs (AMD EPYC), summing to 6.2 min.", "r²SCAN relaxation (4 atoms, 576 k-points, 5 steps): 21 s on 4 vCPUs (AMD EPYC).", "r²SCAN relaxation (4 atoms, 2,880 k-points, 6 steps): 24 s on 16 vCPUs (AMD EPYC).", "r²SCAN single point with band energies (4 atoms, 576 k-points, bands at 490 k-points): 26 s on 4 vCPUs (AMD EPYC).", "r²SCAN single point with density of states (4 atoms, 1,944 k-points): 33 s on 4 vCPUs (AMD EPYC).", "r²SCAN+SOC single point with density of states (4 atoms, 1,944 k-points): 31 s on 16 vCPUs (AMD EPYC).", "Together these used 46 vCPU-minutes."]}}